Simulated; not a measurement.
{"film": "amorphous InGaZnO₄ (cooled at 270 K/ps)", "defect": "an oxygen vacancy", "method": "Plane-wave PAW DFT in VASP 6.6.1, with the potentials In_d, Ga_d_GW, Zn, O and H, at 450 eV, in a periodic amorphous cell of about 72 metal atoms, made self-consistent at the one k-point (¼, ¼, ¼). Each run begins with a rough one in PBEsol, which in a charged cell gives a BRMIX warning, as it starts from neutral atoms. Every run is a single point at a structure that r²SCAN relaxed in our DFT code, in a cell that a learned potential had quenched. A defect's structure is a minimum from a search about one site. It needn't be the lowest there, nor its charge the stable one. The cell has one defect for about 100 O, and a uniform background cancels any charge. Its O are matched to the perfect film's by the least movement, which also names any vacant site, and a distance from the defect is from the nearest of that site and its H. r²SCAN and LAK are meta-GGAs, and HSE06 is a screened hybrid. A shift is a core electron's binding energy, as XPS sees it, less its element's mean in the perfect cell. An initial-state shift has no hole, and is that of the depth of r²SCAN's 1s level, for the metals too. A shift with the hole comes from the cost in total energy of taking an electron from one atom's O 1s, In 3d, Ga 2p or Zn 2p shell and out of the cell, while the valence electrons relax, without spin, and the atoms and the other core electrons are held. That cost less the 1s level's depth is set against its mean over eight O, or two atoms of that metal, drawn at random from the perfect cell, and the difference is added to the initial-state shift. A defect's cell is aligned with the perfect one on the levels of the half of the atoms that lie furthest from the defect. The atoms described are any hydroxyl's O, the nearest metal to any H on metal and, where electrons are trapped, the nearby metal or pair of metals whose spheres gain most s electrons in r²SCAN. Beside an H, those must also match the metals that hold the electrons in our DFT code. If that leaves no O or no metal, the most changed one is added, which is that within 4 Å whose 1s level the defect moves most, up or down. In, Ga and Zn count as bonded to O within 2.65, 2.35 and 2.5 Å, and to H within 2.45, 2.2 and 2.25, and H to O within 1.3.", "film's_making": "The film is modelled by 8 cubic, periodic and stoichiometric cells of 168 atoms, with no surface and no hydrogen of their own. A learned potential cooled each from a melt, at 270 K/ps from 1,900 to 700 K, at no pressure. r²SCAN relaxed the cells to zero pressure, though a cube keeps a shear stress of about 1 GPa, and aged them: it put a vacancy (neutral, and +2) or a proton at each O, or a hydride beside each metal atom, relaxed, undid that and relaxed again, and kept any form that was over 0.04 eV lower with no O–O or metal–metal bond. A wider search can still find lower ones. A sputtered or ALD film isn't made so, and its structure may differ.", "known_errors": "An initial-state shift can have the wrong sign beside a defect: in our first 450 or so defects, r²SCAN's hole added 0.4 to 1.0 eV at a hydroxyl, and took 0.3 to 1.0 eV from a metal with trapped electrons, 0.2 ± 0.1 from a hydride's metal and 0.1 ± 0.2 from an O beside a vacancy. Beside a charged defect that was alone, with no free carriers, the shifts would be roughly 0.2 eV higher for each positive charge and lower for each negative one, which can be 100% of them, and that isn't added. The few drawn atoms leave the zero of the shifts with a hole unsure by about 0.04 eV, or 8% of a shift of 0.5 eV. In five defects' cells, a cutoff of 600 eV or four k-points moved r²SCAN's shifts by at most 0.01 eV, or 2% of their mean size. Between gases, such shifts were within about 5% of those of PySCF with all electrons, though each metal had only two or three gases. No larger cell was tried, and no second code has repeated a film.", "lab_check": "Against hydroxyls' measured O 1s shifts in eight crystalline hydroxides and oxyhydroxides, r²SCAN's were 14% (0.16 eV) off on average, mostly too small, which passes our bar of 25%. LAK's and HSE06's were 12% off. In amorphous InGaZnO₄, ZnGa₂O₄ and ZnAl₂O₄, seven separations of O 1s from a metal's line, less the same in that metal's own oxide, were 92% (0.23 eV) off in r²SCAN, which misses that bar, though the sources themselves scatter by 0.1 to 0.3 eV. The shifts of metal–metal bonds in GaSe and InSe had the right sign and were 33% too small, but are too few for a test. No shift at a vacancy or a hydride was checked.", "series": "XPS shifts: oxygen vacancies in amorphous InGaZnO₄ (cooled at 270 K/ps)", "cell": {"name": "cell 6, site 80", "atoms_with_no_defect": "In24 Ga24 Zn24 O96", "side_Å": 12.91, "film's_density_g/cm³": 5.75}, "charge": "0", "metals_about_the_vacant_site_in_the_perfect_film": "In2Zn", "atoms_within_4_Å_of_the_defect_or_described_below,_by_their_numbers_in_this_cell,_xyz_in_Å": "the vacant site: 0.00 0.00 0.00; Zn 48: -1.14 -1.07 0.76; In 11: -0.32 1.70 0.28; In 5: -0.82 -0.31 -2.12; O 156: 1.33 1.67 1.72; O 119: -1.62 1.61 -1.57; O 87: -2.44 -1.08 -0.91; O 107: -0.59 -2.93 0.37; O 86: 0.85 0.79 -2.79; O 77: 0.63 -1.17 2.77; Ga 42: 0.67 0.64 3.05; Ga 45: 1.99 1.80 -1.81; O 159: 3.13 0.93 -0.58; O 155: 1.15 3.02 -0.80; O 140: -0.02 -2.20 -2.59; O 129: -2.53 -1.22 2.12; O 123: 2.68 -2.25 -0.88; Zn 70: -3.42 0.59 -1.32; Ga 31: 3.08 1.72 1.17; O 164: -1.32 3.33 1.04; Zn 52: 1.95 -1.94 -2.70; O 132: -0.99 1.40 3.47; In 18: 3.84 -1.03 0.28", "about_this_form": ["In r²SCAN this form's highest filled level lies 0.3 to 0.7 eV under the conduction edge. "], "atoms": [{"line": "O 1s of atom 87", "is": "the most changed O within 4 Å", "neighbours_(and_how_many_O_each_metal_has)": "Zn at 1.98 Å (4 O), Zn at 2.11 Å (3 O), In at 2.13 Å (6 O), In at 2.16 Å (5 O)", "from_the_defect_Å": 2.82, "in_the_perfect_film": "Zn at 1.96 Å (4 O), In at 2.10 Å (6 O), Zn at 2.14 Å (4 O), In at 2.20 Å (6 O)", "moved_from_there_Å": 0.04, "initial-state_shift_in_r²SCAN_eV": -0.21, "of_which_the_change_from_the_perfect_film_eV": 0.33, "shift_with_the_hole_eV": {"r²SCAN": -0.56, "LAK": -0.62, "HSE06": -0.61}}, {"line": "In 3d of atom 11", "is": "a metal with a share of the trapped electrons", "neighbours": "O at 2.05, 2.19, 2.25 and 2.27 Å; nearest metal Zn at 2.93 Å", "from_the_defect_Å": 1.76, "in_the_perfect_film": "O at 2.02, 2.06, 2.13, 2.17 and 2.23 Å; nearest metal Ga at 3.05 Å", "moved_from_there_Å": 0.36, "s_electrons_gained_in_r²SCAN": 0.1, "initial-state_shift_in_r²SCAN_eV": -0.21, "of_which_the_change_from_the_perfect_film_eV": 0.26, "shift_with_the_hole_eV": {"r²SCAN": -0.76, "LAK": -0.79, "HSE06": -0.88}}], "other_atoms_within_4_Å": {"columns": "the atom (and its neighbours), its distance from the defect in Å, its initial-state shift in r²SCAN, and the change in that from the perfect film, in eV", "rows": ["Zn 48 (3 O, was 4 O) 1.74 0.14 0.88", "In 5 (5 O, was 6 O) 2.29 -0.15 0.51", "O 156 (InGa2) 2.75 -0.14 -0.12", "O 119 (In2GaZn) 2.77 0.01 0.08", "O 107 (In2Zn) 3.01 -0.39 0.10", "O 86 (In2Ga) 3.02 -0.06 0.12", "O 77 (Ga2) 3.07 -0.24 0.04", "Ga 42 (4 O) 3.19 -0.07 -0.07", "Ga 45 (4 O) 3.24 -0.02 -0.01", "O 159 (In2Ga2) 3.32 0.44 -0.01", "O 155 (InGaZn) 3.32 -0.13 -0.16", "O 140 (In2Zn2) 3.40 -0.15 0.10", "O 129 (InGaZn) 3.52 -0.39 -0.02", "O 123 (InGaZn) 3.60 -0.19 0.06", "Zn 70 (4 O) 3.71 -0.13 0.06", "Ga 31 (4 O) 3.72 -0.14 -0.05", "O 164 (In2Zn) 3.73 -0.70 -0.29", "Zn 52 (5 O) 3.85 -0.14 0.05", "O 132 (Ga2Zn) 3.87 0.31 -0.07", "In 18 (5 O) 3.99 -0.11 -0.01"]}, "initial-state_shifts_in_r²SCAN_of_the_cell's_95_O": {"mean_change_from_the_perfect_film_of_the_13_within_4_Å_eV": 0.01, "greatest_eV": {"here": 0.85, "at_the_same_sites_in_the_perfect_film": 0.85}, "number_over_+0.8_eV": {"here": 1, "at_the_same_sites_in_the_perfect_film": 1}}, "mean_seconds_for_one_hole_on_16_vCPUs,_with_the_last_two_starting_from_r²SCAN's_orbitals": {"the start in PBEsol": 264, "r²SCAN": 447, "LAK": 518, "HSE06": 2696}, "run_times": ["r²SCAN ground state, with core levels and field gradients, in VASP, 2 runs (167 to 168 atoms): 670 to 798 s each on 16 vCPUs (AMD EPYC, Intel Xeon).", "single points with a core hole in r²SCAN, then LAK, then HSE06, in VASP, 2 runs (167 atoms): 3,786 to 4,065 s each on 16 vCPUs (AMD EPYC, Intel Xeon).", "LAK ground state, with core levels and field gradients, in VASP (167 atoms): 798 s on 16 vCPUs (AMD EPYC).", "HSE06 ground state, with core levels and field gradients, in VASP (167 atoms): 3,115 s on 16 vCPUs (AMD EPYC)."]}